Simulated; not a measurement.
{"formula": "Y2Au3Ga", "space_group": "Pmm2", "property": "relaxed structure and formation energy", "method": {"name": "r²SCAN", "program": "our DFT code", "known_error": "On alloys and other crystals with few anions or none in our tests, it missed measured formation enthalpies by 0.05 eV per atom and volumes by 1.5% on average. Its competing phases and elements may have used any of our builds. Put on one zero, their energies agreed within 0.13 meV per atom in nine of ten, but about one magnetic run in fifty ended in another state."}, "notes": ["A learned potential took the relaxation's first steps, and DFT finished it. No distortion of lower symmetry was looked for, except any that an order of spins or orbitals brings, so the crystal may be unstable against one.", "The values with spin–orbit coupling rest on a further run, with no atom moved. All the others leave it out. In our tests on six compounds, our DFT code and VASP differed by 0.01 eV per atom on average in the coupling's effect on the formation energy.", "The hull is built from a list of measured and predicted phases of these elements, in the same method. Most of those were relaxed by a learned potential and then loosely by DFT, which in a few left the potential's cell as it was.", "In our tests the cohesive energies of 22 transition metals missed by 0.4 eV per atom on average, and a compound carries its elements' errors in proportion.", "The states at the Fermi level are averaged over about 0.1 eV.", "A label such as Y1 counts that element's sites, in the structure's order.", "The formation energy is relative to hcp Y (ferromagnetic in r²SCAN, unlike the real metal; the moments lower that metal by about 40 meV per Y atom), fcc Au and α-Ga.", "Our list of phases has no other structure of this formula, so none was compared."], "structure": {"cell": {"a": 3.491, "b": 4.535, "c": 8.037}, "sites": [["Y", "1a", 0, 0, 0], ["Y", "1b", 0, 0.5, 0.4828], ["Au", "1c", 0.5, 0, 0.3314], ["Au", "1c", 0.5, 0, 0.6729], ["Au", "1d", 0.5, 0.5, 0.1381], ["Ga", "1d", 0.5, 0.5, 0.8177]], "relaxed_in": "r²SCAN", "before_relaxation": {"source": "a calculated one from the Alexandria database", "space_group": "Pmm2", "cell": {"a": 3.454, "b": 4.607, "c": 8.13}, "sites": [["Y", "1a", 0, 0, 0], ["Y", "1b", 0, 0.5, 0.4791], ["Au", "1c", 0.5, 0, 0.3296], ["Au", "1c", 0.5, 0, 0.6713], ["Au", "1d", 0.5, 0.5, 0.1371], ["Ga", "1d", 0.5, 0.5, 0.8161]]}}, "values": {"formation_energy_eV_per_atom": -0.877, "energy_above_hull_meV_per_atom": 43, "cohesive_energy_eV_per_atom": 4.43, "band_gap_eV": 0.0, "states_at_fermi_level_per_eV_per_atom": 0.46, "unenhanced_sommerfeld_coefficient_mJ_per_K2_per_mol_of_atoms": 1.08, "density_g_per_cm3": 10.94, "volume_Å3_per_atom": 21.2, "magnetic_order": "none", "formation_energy_with_spin_orbit_eV_per_atom": -0.907, "band_gap_with_spin_orbit_eV": 0.0, "states_at_fermi_level_with_spin_orbit_per_eV_per_atom": 0.43, "dimensions_of_bonding": 3, "is_polar": true, "nearest_neighbours_Å": {"Au–Ga": 2.55, "Au–Au": 2.74, "Y–Au": 3.07}, "neighbours": {"Y1": "8 Au (4 at 3.07, 2 at 3.16 and 2 at 3.18 Å), 4 Ga at 3.21 Å and 2 Y at 3.49 Å", "Y2": "10 Au (4 at 3.11, 4 at 3.24 and 2 at 3.27 Å), 2 Ga at 3.21 Å and 2 Y at 3.49 Å", "Au1": "5 Au (1 at 2.74, 2 at 2.75 and 2 at 3.49 Å) and 6 Y (4 at 3.11 and 2 at 3.18 Å)", "Au2": "2 Ga at 2.55 Å, 1 Au at 2.74 Å and 6 Y (2 at 3.16 and 4 at 3.24 Å)", "Au3": "1 Ga at 2.58 Å, 2 Au at 2.75 Å and 6 Y (4 at 3.07 and 2 at 3.27 Å)", "Ga": "3 Au (2 at 2.55 and 1 at 2.58 Å) and 6 Y at 3.21 Å"}, "shortest_distances_of_other_pairs_Å": {"Ga–Ga": 3.49}, "lowest_mixture_of_other_formulas": [{"formula": "YAu2", "space_group": "I4/mmm", "share_of_atoms": 0.5, "formation_energy_eV_per_atom": -0.919, "structure_is_from": "the Materials Project"}, {"formula": "YAuGa", "space_group": "Imm2", "share_of_atoms": 0.5, "formation_energy_eV_per_atom": -0.921, "structure_is_by_analogy": true}], "energy_above_that_mixture_meV_per_atom": 43}, "notes_on_the_results": {"notes": ["No lower state came from starting with parallel or opposed spins."]}, "run_times": {"relaxation_and_ground_state": ["The learned potential PET-MAD, first guess at the structure, which DFT may not use (6 atoms): 13 s on 4 vCPUs (AMD EPYC).", "Our DFT code, r²SCAN single point, 11 runs: from 9 s (6 atoms, 288 k-points, light settings) to 33 s (12 atoms, 120 k-points, spin-polarised, light settings) on 4 vCPUs (AMD EPYC), summing to 3.2 min.", "Our DFT code, r²SCAN single point, 2 runs (12 atoms, spin-polarised, light settings): 14 s (126 k-points) and 17 s (144 k-points) on 16 vCPUs (AMD EPYC).", "Our DFT code, r²SCAN relaxation (6 atoms, 288 k-points, 5 steps): 24 s on 4 vCPUs (AMD EPYC).", "Our DFT code, r²SCAN single point with band energies (6 atoms, 336 k-points, bands at 293 k-points): 12 s on 16 vCPUs (AMD EPYC).", "Our DFT code, r²SCAN single point with density of states (6 atoms, 216 k-points, 1,728-point k-mesh for the density of states): 19 s on 4 vCPUs (AMD EPYC).", "Our DFT code, r²SCAN+SOC single point with density of states (6 atoms, 216 k-points, 1,728-point k-mesh for the density of states): 66 s on 16 vCPUs (Intel Xeon).", "Together these used 46 vCPU-minutes."]}}